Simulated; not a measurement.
{"formula": "Cr3NiB3", "space_group": "Cmcm", "property": "magnetocrystalline anisotropy and orbital moments", "method": {"name": "r²SCAN with spin–orbit coupling, in the projected form, by second variation, summed by tetrahedra, without the spins' canting", "program": "dft", "known_error": "On 20 ferromagnetic metals in our tests, given their measured structures and orders, it had the measured easy direction for 16 and the anisotropy constant within a factor of two for 10, but another order can reverse its sign. r²SCAN has no unique form for spins that can tilt. On 60 random magnets with small cells, in the DFT code but with smearing, older PAW data and coarser k-meshes, the spin–orbit part in its multicollinear form, which we trust less, differed from the projected form's by a median of 21%, and had the other sign for 6."}, "notes": ["The anisotropy is for 0 K, and includes the dipolar energy. We haven't tested the orbital moments against measurements.", "The remaining notes are on the crystal's structure and ground state.", "r²SCAN puts the magnetic metals Cr, Fe and Co too low in energy beside many of their compounds, so one that has been made can seem unstable, most of all where that element is among its competing phases.", "r²SCAN can give a metal moments that are too large, or that the real one lacks, and can choose the wrong order."], "structure": {"cell": {"a": 3.001, "b": 7.955, "c": 10.272}, "sites": [["Cr", "4c", 0, 0.0044, 0.25], ["Cr", "8f", 0, 0.2906, 0.1109], ["Ni", "4a", 0, 0, 0], ["B", "4c", 0, 0.7156, 0.25], ["B", "8f", 0, 0.4083, 0.6079]], "relaxed_in": "r²SCAN", "starting_structure": "a guess, made by putting other elements into another crystal's structure, and relaxing or resizing it with learned potentials"}, "values": {"anisotropy_constant_MJ_per_m3": 0.24, "anisotropy_energy_meV_per_magnetic_atom": 0.03, "easy_axis": "a", "hard_axis": "c", "direction_is_clear_of_the_k_point_error": true, "orbital_moments_μB": {"spins along a": {"Cr1": -0.004, "Cr2": -0.004}, "spins along b": {"Cr1": -0.002, "Cr2": -0.002}}}, "ground_state": {"method": "r²SCAN", "program": "dft", "energy_above_hull_meV_per_atom": 34, "magnetic_order": "antiferromagnetic"}, "notes_on_the_results": {"notes": ["In the calculated order, spins are opposed in all of the Cr1–Cr2 pairs at 2.68 Å and in all of the Cr2–Cr2 pairs at 2.80 Å. An element's sites are numbered as they come in the structure. The real crystal's pattern can be another.", "Spin–orbit coupling is added to the collinear state by second variation. In r²SCAN the spin moments within atomic spheres are Cr1 ±1.07, Cr2 ±1.43, B1 ±0.04 μB.", "The easiest direction is a. Spins along b cost 0.0304 meV per magnetic atom more, and along c, the hardest, 0.0330. The barrier between the first two is K = 0.238 MJ/m³, to within about 0.058 from the k-points and how they are summed.", "In meV per magnetic atom, the energy along b less that along a is made of +0.0210 from spin–orbit coupling in second variation with smearing, −0.0004 from removing the smearing and +0.0098 from the dipolar fields between the atoms (without a sample's shape). Half the change in each element's spin–orbit energy is Cr −0.0041, Ni +0.0250, B +0.0000. That splits what two elements cause together equally between them, and would add up to the first part if second order were exact.", "Orbital moments are means over a site's atoms, projected on orthogonalised (Löwdin) atomic orbitals, in second variation, and positive where parallel to the atom's spin.", "The dipolar part is summed over the spin density of the run without spin–orbit coupling. It leaves out each atom's field on itself, taking an atom to be all the points that lie nearest to it. With touching spheres as the atoms, it would be +0.0090 meV per magnetic atom, in place of +0.0098.", "In its projected form, r²SCAN sees the spin density only along the direction that is being tested, so a tilt of the spins away from that direction has no exchange field. Symmetry lets the spins cant when they lie along some of these directions. The projected form leaves out the energy of that canting, which can exceed the whole anisotropy, and reverse its sign.", "The finest k-mesh has 2,592 points. The directions' energies are summed on it by tetrahedra, which have no smearing but converge more slowly with the k-mesh. The density, the spin and orbital moments and the elements' shares have a Gaussian smearing of 0.1 eV. The PAW data and the cutoff, of 528 eV, are the defaults of the DFT code."]}, "run_times": {"this_property": ["r²SCAN single point (14 atoms, 324 k-points, spin-polarised): 80 s on 4 vCPUs (Intel Xeon).", "NumPy and SciPy, dipolar sum over the spin density: 11 s on 4 vCPUs (Intel Xeon).", "r²SCAN single point with force-theorem magnetic anisotropy, continued from the converged state (14 atoms, 324 k-points, 2,592-point k-mesh for the non-self-consistent bands, spin-polarised): 15 min on 4 vCPUs (Intel Xeon).", "Together these used 68 vCPU-minutes."]}}